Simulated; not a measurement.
{"formula": "Sc3Au4Si4", "space_group": "Immm", "property": "orbital make-up of the electronic states", "method": {"name": "r²SCAN, with Löwdin's projections of the states", "program": "our DFT code", "known_error": "In our tests on 61 crystals, our DFT code and VASP agreed within 0.05 eV on a centre and 1 point on a share nine times in ten, but another choice of orbitals often changes a share by 10 to 60% of itself, and typically moves a centre by 0.1 eV, or by 0.3 for an early metal's d and 0.7 for a metal's p."}, "notes": ["Our DFT code projects the states on free atoms' orbitals, made orthogonal by Löwdin's method, and our own script averages over energy, so counts and shares are approximate.", "A shell's centre is the mean energy of the middle 80% of its filled states, over all its element's atoms, and its marks are the means around their 10% and 90% points. Its count includes its share of the bonds, so a formally empty shell has one too.", "Energies are from the Fermi level, and states are counted down to −12 eV, or −17 for Sc 3d and Si 3p. A shell may have gaps between its marks, so its centre is a mean and needn't be a level. Weight in a distant band can pull a mark far out, and the centre too.", "Densities of states are of both spins, and are converged to about 5%, except beside narrow peaks and in dips. Those at the Fermi level are averaged over about 0.1 eV, so beside a steep edge they take in its tail.", "The rest of the states lies in shells that aren't named, such as most elements' outer s, or in no orbital, as between the atoms. Most metals' empty p shells aren't projected on, so their neighbours' counts and shares take in part of that weight.", "The d shell of Sc is wide enough to take in part of the neighbours' states, so its weight in the filled states and at the Fermi level can be too high.", "These states are calculated without spin–orbit coupling, which would split Au 5d."], "structure": {"cell": {"a": 4.103, "b": 6.835, "c": 13.687}, "sites": [["Sc", "2a", 0, 0, 0], ["Sc", "4j", 0.5, 0, 0.3781], ["Au", "8l", 0, 0.2959, 0.3341], ["Si", "4h", 0, 0.1747, 0.5], ["Si", "4i", 0, 0, 0.2168]], "relaxed_in": "r²SCAN", "starting_structure": "a calculated one from the Alexandria database"}, "values": {"filled_shells": {"Sc 3d": {"electrons_per_atom": 1.9, "centre_eV": -2.38, "lower_mark_eV": -7.2, "upper_mark_eV": -0.4}, "Au 5d": {"electrons_per_atom": 9.6, "centre_eV": -6.06, "lower_mark_eV": -7.6, "upper_mark_eV": -4.0}, "Si 3p": {"electrons_per_atom": 3.3, "centre_eV": -4.01, "lower_mark_eV": -7.7, "upper_mark_eV": -1.0}}, "states_at_the_fermi_level_per_eV_per_atom": 0.22, "mean_states_per_eV_per_atom_in_ranges_from_the_fermi_level": {"−1.5 to 0 eV": 0.37, "−0.3 to 0 eV": 0.25, "0 to 0.3 eV": 0.21, "0 to 1.5 eV": 0.48}, "shares_at_the_fermi_level_percent": {"Sc 3d": 57, "Si 3p": 21, "Au 5d": 10, "the rest": 12}, "states_at_the_fermi_level_per_eV_per_atom_of_its_element": {"Sc 3d": 0.46, "Au 5d": 0.064, "Si 3p": 0.13}}, "ground_state": {"method": "r²SCAN", "program": "our DFT code", "energy_above_hull_meV_per_atom": 51, "magnetic_order": "none"}, "notes_on_the_results": {"notes": ["Within 1.5 eV of the Fermi level the density of states, per eV and atom and averaged over about 0.1 eV, is highest (0.76) at +0.85 eV. Within 1.5 eV of the Fermi level it is lowest (0.20) at +0.25 eV."]}, "run_times": {"this_property": ["Our DFT code, r²SCAN single point with density of states (11 atoms, 9×9×9 k-mesh, 17×17×17 k-mesh for the density of states): 53 s on 16 vCPUs (AMD EPYC)."]}}